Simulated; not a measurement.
{"formula": "Mn2VS4", "space_group": "P-1", "property": "band gap", "method": {"name": "HSE06, without phonons or spin–orbit coupling", "program": "dft", "known_error": "In our tests HSE06 left no gap in two magnets that are measured to have one of about 1 eV or more."}, "notes": ["The calculation keeps the crystal's symmetry, so it could miss a gap that needs orbitals or charges to order, or atoms to pair.", "The remaining notes are on the crystal's structure and ground state.", "r²SCAN can give a metal moments that are too large, or that the real one lacks, and can choose the wrong order."], "caution": "The crystal's structure or ground state is in some doubt; see the notes after the results.", "structure": {"cell": {"a": 3.601, "b": 6.065, "c": 6.435, "alpha": 63.72, "beta": 76.23, "gamma": 85.31}, "sites": [["Mn", "2i", 0.309, 0.2874, 0.4661], ["V", "1a", 0, 0, 0], ["S", "2i", 0.1071, 0.4435, 0.7527], ["S", "2i", 0.3919, 0.0386, 0.2544]], "relaxed_in": "r²SCAN", "starting_structure": "a calculated one from the Open Quantum Materials Database"}, "values": {"band_gap_eV": 0.0}, "ground_state": {"method": "r²SCAN", "program": "dft", "energy_above_hull_meV_per_atom": 42, "band_gap_eV": 0.0, "magnetic_order": "antiferromagnetic"}, "notes_on_the_results": {"notes": ["The bands touch, cross or nearly do, so any gap is under 0.05 eV.", "The band edges aren't followed once the gap has closed, so how far the bands overlap or have crossed is unknown.", "The remaining notes are on the crystal's structure and ground state.", "The crystal's relaxation began in space group C2/m with 7 atoms in the primitive cell, and didn't keep that symmetry.", "Against the structure on which the magnetic orders were first compared, the lowest one's relaxation strains the crystal by up to 6.4% and shifts atoms by up to 0.15 Å.", "The ground state's bands, in r²SCAN, touch or overlap only slightly, and that functional can close a real gap."]}, "run_times": {"this_property": ["HSE06 single point with band energies, 2 runs (14 atoms, 64 k-points, bands at 2 k-points, spin-polarised): 39 to 83 s each on 16 vCPUs (AMD EPYC).", "PBEsol+U single point, 2 runs (14 atoms, 12 k-points, spin-polarised): 8 s each on 4 vCPUs (AMD EPYC).", "PBEsol+U search for the lowest filling of the orbitals (14 atoms, 12 k-points, spin-polarised, light settings): 10 s on 4 vCPUs (AMD EPYC).", "Together these used 34 vCPU-minutes."]}}